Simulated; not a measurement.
{"formula": "Cs3Bi2Br9", "space_group": "P-3m1", "property": "an insulator's gap by self-consistent GW, with excitons in the screening", "method": {"name": "QSGW with the vertex, starting from the crystal as relaxed in r²SCAN+rVV10", "program": "VASP 6.6.1; our DFT code", "as_run": ["QSGW with the vertex, by VASP on top of our DFT code's G₀W₀, on the structure that r²SCAN+rVV10 relaxed in our DFT code, without spin–orbit coupling or phonons. Starting from HSE06, the levels and orbitals are iterated in both G and the screening, first plainly and then with the attraction between electrons and holes in the screening."], "by_quantity": ["band gap, least direct gap: QSGW with the vertex"], "in_general": "Quasiparticle self-consistent GW, with a vertex that adds the attraction between electrons and holes to its screening, and so removes most of plain QSGW's excess. A like method missed measured gaps by 0.3 eV on average over 101 crystals (Großmann and colleagues, 2025). Spin–orbit coupling and phonons, which both narrow gaps, are left out. Our DFT code calculates the first step and VASP the further cycles. Our own scripts extrapolate the first step in plane waves and k-points, add the cycles' change, corrected for their coarse mesh, and interpolate onto denser bands.", "caveats": ["The vertex's step is from 4 k-points, with 50 filled bands and 50 empty ones. The numerical error is about ±0.32 eV, its largest part from the vertex's bands and cycles."]}, "notes": ["QSGW with the vertex, by VASP on top of our DFT code's G₀W₀, on the structure that r²SCAN+rVV10 relaxed in our DFT code, without spin–orbit coupling or phonons. Starting from HSE06, the levels and orbitals are iterated in both G and the screening, first plainly and then with the attraction between electrons and holes in the screening.", "The attraction between electrons and holes makes the electrons screen more strongly, and that is what narrows the gap."], "structure": {"cell": {"a": 7.896, "c": 9.798}, "sites": [["Cs", "1a", 0, 0, 0], ["Cs", "2d", "1/3", "2/3", 0.336], ["Bi", "2d", "1/3", "2/3", 0.8068], ["Br", "3e", 0.5, 0, 0], ["Br", "6i", 0.1638, 0.8362, 0.6593]], "relaxed_in": "r²SCAN+rVV10", "starting_structure": "a measured one from the Crystallography Open Database"}, "values": {"band_gap_by_QSGW_with_the_vertex_in_eV": 4.36, "least_direct_gap_by_QSGW_with_the_vertex_in_eV": 4.38}, "notes_on_the_results": {"notes": ["Band gap by QSGW with the vertex: 4.36 eV, indirect, from a point near k = (0.15, 0.04, 0) to Γ. At their nearest, the two edges' k-points lie 0.16 Å⁻¹ apart. The least direct gap is 4.38 eV, at Γ. Here k is in the reciprocal axes of the conventional cell.", "Between the two edge states HSE06 gives a gap of 3.12 eV, one step of GW from it gives 4.24, QSGW gives 4.72 and QSGW with the vertex gives 4.36.", "Spin–orbit coupling narrows r²SCAN's gap by 0.86 eV, which isn't included."], "on_the_method": {"uncertainty_of_the_calculation": {"band gap": "0.32 eV"}}}, "run_times": {"this_calculation": ["Our DFT code, G₀W₀@HSE06 quasiparticle energies with their ground state, 2 runs (14 atoms, 1,261 bands, 100 eV screening cutoff): 74 s (2×2×2 k-mesh) and 2.0 min (18 k-points) on 16 vCPUs (AMD EPYC).", "Our DFT code, G₀W₀@r²SCAN quasiparticle energies with their ground state, 2 runs (14 atoms, 1 k-point): 21 s (1,261 bands, 100 eV screening cutoff) and 61 s (1,406 bands, 105 eV screening cutoff) on 4 vCPUs (AMD EPYC).", "Our DFT code, G₀W₀@r²SCAN quasiparticle energies with their ground state (14 atoms, 1 k-point, 2,659 bands, 165 eV screening cutoff): 50 s on 16 vCPUs (AMD EPYC).", "Our DFT code, G₀W₀@r²SCAN quasiparticle energies with their ground state (14 atoms, 1 k-point, 5,150 bands, 260 eV screening cutoff): 90 s on 60 vCPUs (Intel Xeon).", "Our DFT code, r²SCAN+rVV10 single point with band energies (14 atoms, 18 k-points, bands at 4 k-points): 6 s on 4 vCPUs (AMD EPYC).", "Our DFT code, r²SCAN single point, 2 runs (14 atoms): 8 s (18 k-points) and 23 s (100 k-points) on 4 vCPUs (AMD EPYC).", "Our DFT code, r²SCAN single point with band energies (14 atoms, 18 k-points, bands at 45 k-points): 11 s on 16 vCPUs (AMD EPYC).", "Our DFT code, r²SCAN single point with band energies, 2 runs (14 atoms, 18 k-points): 5 s (bands at 2 k-points) and 18 s (bands at 15 k-points) on 4 vCPUs (AMD EPYC).", "Our DFT code, r²SCAN+SOC single point with band energies (14 atoms, 18 k-points, with a search for the band edges over many further k-points): 15 s on 16 vCPUs (Intel Xeon)."]}}